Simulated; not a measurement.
{"formula": "HfIn2", "space_group": "Cmcm", "property": "relaxed structure and formation energy", "method": {"name": "r²SCAN", "program": "dft", "known_error": "On alloys and other crystals with few anions or none in our tests, it missed measured formation enthalpies by 0.05 eV per atom and volumes by 1.5% on average. Its competing phases and elements may have used any of our builds. Put on one zero, their energies agreed within 0.13 meV per atom in nine of ten, but about one magnetic run in fifty ended in another state."}, "notes": ["A learned potential took the relaxation's first steps, and DFT finished it. No distortion of lower symmetry was looked for, except any that an order of spins or orbitals brings, so the crystal may be unstable against one.", "The values with spin–orbit coupling rest on a further run, with no atom moved. All the others leave it out.", "The hull is built from a list of measured and predicted phases of these elements, in the same method. Most of those were relaxed by a learned potential and then loosely by DFT, which in a few left the potential's cell as it was.", "In our tests the cohesive energies of 22 transition metals missed by 0.4 eV per atom on average, and a compound carries its elements' errors in proportion.", "The states at the Fermi level are averaged over about 0.1 eV.", "A label such as In1 counts that element's sites, in the structure's order.", "The formation energy is relative to hcp Hf and tetragonal In."], "values": {"formation_energy_eV_per_atom": -0.178, "energy_above_hull_meV_per_atom": 75, "cohesive_energy_eV_per_atom": 3.9, "band_gap_eV": 0.0, "states_at_fermi_level_per_eV_per_atom": 0.58, "unenhanced_sommerfeld_coefficient_mJ_per_K2_per_mol_of_atoms": 1.36, "density_g_per_cm3": 10.18, "volume_Å3_per_atom": 22.19, "magnetic_order": "none", "formation_energy_with_spin_orbit_eV_per_atom": -0.182, "band_gap_with_spin_orbit_eV": 0.0, "states_at_fermi_level_with_spin_orbit_per_eV_per_atom": 0.58, "dimensions_of_bonding": 3, "is_polar": false, "nearest_neighbours_Å": {"In–In": 2.97, "Hf–In": 3.02}, "neighbours": {"Hf": "10 In at 3.02 to 3.27 Å and 2 Hf at 3.22 Å [cuboctahedron]", "In1": "6 In (2 at 2.97, 2 at 3.33 and 2 at 3.41 Å) and 6 Hf (4 at 3.02 and 2 at 3.17 Å) [cuboctahedron]", "In2": "8 In (4 at 3.01, 2 at 3.33 and 2 at 3.41 Å) and 4 Hf (2 at 3.21 and 2 at 3.27 Å) [cuboctahedron]"}, "lowest_mixture_of_other_formulas": [{"formula": "Hf2In5", "space_group": "P4/mbm", "share_of_atoms": 0.778, "formation_energy_eV_per_atom": -0.251, "structure_is_from": "the Materials Project"}, {"formula": "HfIn", "space_group": "P4/mmm", "share_of_atoms": 0.222, "formation_energy_eV_per_atom": -0.257, "structure_is_by_analogy": true}], "energy_above_that_mixture_meV_per_atom": 75}, "structure": {"cell": {"a": 4.37, "b": 14.688, "c": 4.149}, "sites": [["Hf", "4c", 0, 0.0837, 0.25], ["In", "4c", 0, 0.4275, 0.25], ["In", "4c", 0, 0.7495, 0.25]], "relaxed_in": "r²SCAN", "before_relaxation": {"source": "a calculated one from the Alexandria database", "space_group": "Cmcm", "cell": {"a": 4.429, "b": 14.676, "c": 4.172}, "sites": [["Hf", "4c", 0, 0.0824, 0.25], ["In", "4c", 0, 0.4265, 0.25], ["In", "4c", 0, 0.7501, 0.25]]}}, "notes_on_the_results": {"notes": ["Another structure of this formula, one built by analogy with a form of ZrIn₂, in space group I4_1/amd, lies 46 meV per atom below the crystal. That structure has a formation energy of −0.224 eV per atom and 21.7 Å³ per atom, and is listed with 12 atoms in its primitive cell. On its own mesh of k-points, that structure's gap is zero in r²SCAN.", "No lower state came from starting with parallel or opposed spins."]}, "run_times": {"relaxation_and_ground_state": ["The learned potential PET-MAD, first guess at the structure, which DFT may not use (6 atoms): 11 s on 4 vCPUs (AMD EPYC).", "r²SCAN single point, 9 runs: from 9 s (6 atoms, 280 k-points, light settings) to 41 s (12 atoms, 140 k-points, spin-polarised, light settings) on 4 vCPUs, summing to 3.3 min.", "r²SCAN single point, 3 runs (12 atoms, 144 k-points, spin-polarised, light settings): 9 to 17 s each on 16 vCPUs, summing to 35 s.", "r²SCAN relaxation (6 atoms, 280 k-points, 5 steps): 29 s on 4 vCPUs (Intel Xeon).", "r²SCAN relaxation (6 atoms, 672 k-points, 4 steps): 17 s on 16 vCPUs (Intel Xeon).", "r²SCAN single point with band energies (6 atoms, 336 k-points, bands at 286 k-points): 8 s on 16 vCPUs (Intel Xeon).", "r²SCAN single point with density of states (6 atoms, 189 k-points, 1,512-point k-mesh for the density of states): 24 s on 4 vCPUs (Intel Xeon).", "r²SCAN+SOC single point with density of states (6 atoms, 189 k-points, 1,512-point k-mesh for the density of states): 25 s on 16 vCPUs (Intel Xeon).", "Together these used 40 vCPU-minutes."]}}